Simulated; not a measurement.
{"formula": "KRhHfS3", "space_group": "P2_1/m", "property": "relaxed structure and formation energy", "method": {"name": "r²SCAN", "program": "dft", "known_error": "On compounds other than oxides and halides in our tests, it missed measured formation enthalpies by 0.06 eV per atom and volumes by 1.6% on average. Its competing phases and elements may have used any of our builds. Put on one zero, their energies agreed within 0.13 meV per atom in nine of ten, but about one magnetic run in fifty ended in another state."}, "notes": ["A learned potential took the relaxation's first steps, and DFT finished it. No distortion of lower symmetry was looked for, except any that an order of spins or orbitals brings, so the crystal may be unstable against one.", "The values with spin–orbit coupling rest on a further run, with no atom moved. All the others leave it out.", "The hull is built from a list of measured and predicted phases of these elements, in the same method. Most of those were relaxed by a learned potential and then loosely by DFT, which in a few left the potential's cell as it was.", "In our tests the cohesive energies of 22 transition metals missed by 0.4 eV per atom on average, and a compound carries its elements' errors in proportion.", "The states at the Fermi level are averaged over about 0.1 eV.", "A label such as S1 counts that element's sites, in the structure's order.", "The formation energy is relative to bcc K, fcc Rh, hcp Hf and orthorhombic S₈.", "Our list of phases has no other structure of this formula, so none was compared."], "structure": {"cell": {"a": 8.465, "b": 3.672, "c": 9.197, "beta": 109.97}, "sites": [["K", "2e", 0.2149, 0.25, 0.2454], ["Rh", "2e", 0.0958, 0.25, 0.5921], ["Hf", "2e", 0.6807, 0.25, 0.1628], ["S", "2e", 0.122, 0.25, 0.8615], ["S", "2e", 0.5415, 0.25, 0.8584], ["S", "2e", 0.7599, 0.25, 0.4507]], "relaxed_in": "r²SCAN", "before_relaxation": {"source": "a calculated one from the Alexandria database", "space_group": "P2_1/m", "cell": {"a": 8.493, "b": 3.681, "c": 9.302, "beta": 110.19}, "sites": [["K", "2e", 0.2157, 0.25, 0.2463], ["Rh", "2e", 0.0968, 0.25, 0.5954], ["Hf", "2e", 0.681, 0.25, 0.1611], ["S", "2e", 0.1225, 0.25, 0.8639], ["S", "2e", 0.5415, 0.25, 0.8592], ["S", "2e", 0.7597, 0.25, 0.4484]]}}, "values": {"formation_energy_eV_per_atom": -1.38, "energy_above_hull_meV_per_atom": 54, "cohesive_energy_eV_per_atom": 4.97, "band_gap_eV": 0.0, "states_at_fermi_level_per_eV_per_atom": 0.29, "unenhanced_sommerfeld_coefficient_mJ_per_K2_per_mol_of_atoms": 0.68, "density_g_per_cm3": 5.15, "volume_Å3_per_atom": 22.39, "magnetic_order": "none", "formation_energy_with_spin_orbit_eV_per_atom": -1.377, "band_gap_with_spin_orbit_eV": 0.0, "states_at_fermi_level_with_spin_orbit_per_eV_per_atom": 0.29, "dimensions_of_bonding": 3, "is_polar": false, "nearest_neighbours_Å": {"Rh–S": 2.31, "Hf–S": 2.5, "K–S": 3.14}, "neighbours": {"K": "7 S at 3.14 to 3.34 Å", "Rh": "4 S (2 at 2.31, 1 at 2.41 and 1 at 2.69 Å), 2 Rh at 2.64 Å and 2 Hf at 3.02 Å [RhS₄ tetrahedron, uneven bonds, angles 102 to 117°]", "Hf": "6 S at 2.50 to 2.64 Å and 2 Rh at 3.02 Å [HfS₆ octahedron, angles 83 to 98°]", "S1": "1 Rh at 2.41 Å, 2 Hf at 2.54 Å and 3 K (2 at 3.25 and 1 at 3.34 Å)", "S2": "3 Hf (2 at 2.59 and 1 at 2.64 Å) and 2 K at 3.14 Å", "S3": "3 Rh (2 at 2.31 and 1 at 2.69 Å), 1 Hf at 2.50 Å and 2 K at 3.29 Å"}, "shortest_distances_of_other_pairs_Å": {"K–Rh": 3.66, "K–K": 3.67, "Hf–Hf": 3.67}, "lowest_mixture_of_other_formulas": [{"formula": "K2Hf3S7", "space_group": "P-1", "share_of_atoms": 0.5, "formation_energy_eV_per_atom": -1.81, "structure_is_from": "our own calculations"}, {"formula": "K2HfS3", "space_group": "P6_3/mcm", "share_of_atoms": 0.25, "formation_energy_eV_per_atom": -1.723, "structure_is_by_analogy": true}, {"formula": "Rh17S15", "space_group": "Pm-3m", "share_of_atoms": 0.178, "formation_energy_eV_per_atom": -0.553, "structure_is_from": "the Materials Project"}, {"formula": "Rh", "share_of_atoms": 0.072}], "energy_above_that_mixture_meV_per_atom": 54}, "notes_on_the_results": {"notes": ["Through its 4 S, Rh shares edges with 2 Rh and 2 Hf, and corners with 2 Rh (Rh–S–Rh 105°) and 1 Hf. Through its 6 S, Hf shares edges with 2 Rh and 4 Hf, and a corner with 1 Rh. That count leaves out K.", "No lower state came from starting with parallel or opposed spins. The first, coarse run had moments, which died in the relaxation.", "Its electrons could fill whole bands, but these overlap the next by at least 0.88 eV."]}, "run_times": {"relaxation_and_ground_state": ["The learned potential PET-MAD, first guess at the structure, which DFT may not use (12 atoms): 19 s on 4 vCPUs (AMD EPYC).", "r²SCAN single point, 4 runs (12 atoms): from 17 s (120 k-points, light settings) to 25 s (144 k-points, light settings) on 4 vCPUs (Intel Xeon), summing to 85 s.", "r²SCAN single point, 9 runs: from 10 s (12 atoms, 120 k-points, spin-polarised, light settings) to 63 s (24 atoms, 72 k-points, spin-polarised, light settings) on 16 vCPUs, summing to 3.8 min.", "r²SCAN relaxation, 3 runs (12 atoms): from 39 s (336 k-points, 6 steps) to 67 s (144 k-points, spin-polarised, 9 steps) on 16 vCPUs (Intel Xeon), summing to 2.7 min.", "r²SCAN single point with band energies (12 atoms, 168 k-points, bands at 251 k-points): 10 s on 16 vCPUs (AMD EPYC).", "r²SCAN single point with density of states (12 atoms, 72 k-points, 576-point k-mesh for the density of states): 11 s on 16 vCPUs (Intel Xeon).", "r²SCAN+SOC single point with density of states (12 atoms, 72 k-points, 576-point k-mesh for the density of states): 29 s on 16 vCPUs (AMD EPYC).", "Together these used 2.1 vCPU-hours."]}}